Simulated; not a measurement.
{"series": "A free film of α-PbO₂-type (Pbcn) GeO2 with (001) faces, at its crystal's own lattice, bare", "what_changes": "the thickness", "about": "These values are gathered from the members' own records, and the series may have further members that aren't given here. A pair of members is compared in the methods that have both. The methods disagree on it if two put it in opposite orders, each by more than any stated margin, and it's otherwise too close to tell if one is within that margin. Signs are counted likewise. A percentage is null where the mean size is within the margin. Agreement between methods doesn't show that they're right.", "quantities": [{"quantity": "the mean surface energy of its two faces, in J/m²", "methods_and_checks": ["Single points, in VASP unless another code is named, on r²SCAN+rVV10 structures that the learned potential PET-MAD searched, at 0 K with static nuclei. One-shot HSE06 is HSE06's energy and levels on r²SCAN+rVV10's orbitals, without self-consistency. r²SCAN+rVV10's bare surface energies, as means over Wulff shapes, against 17 measured on oxides, nearly all by calorimetry on powders: 28% off on average (our mark is 25%), and 7 are too large in size; the changes between them are 79% off (mark 50%), and 37 of 49 go the right way. This missed our marks. The measurements disagree too: monoclinic ZrO2 has 3.45 J/m² by its heat of solution (Radha et al., 2009), and 1.93 by that of adsorbing water (Drazin and Castro, 2015). r²SCAN+rVV10's shifts of the outer atoms, against 18 from diffraction on TiO2, Al2O3, MgO and ZnO: 64% off on average (our mark is 40%), and 12 are too large in size; 16 of 18 have the right sign. This missed our marks. A search with twice the effort, from another seed, found a lower form, by over 0.02 J/m², in 0 of 40 bare films that keep their phase. The largest gain was 0.00 J/m², or 0% of their mean surface energy. The records give the forms so found, but a film with no such start may have missed as much."], "members": [{"member": "2 layers", "note": "It has left its phase, as it was cut."}, {"member": "3 layers", "note": "A film that we count as having left this phase is 0.29 J/m² lower in r²SCAN+rVV10. Any faces with which it leaves its phase are passed over, so its faces needn't be those that it has at other thicknesses.", "r²SCAN+rVV10": 1.916, "r²SCAN": 1.629, "PBEsol": 1.466, "LDA": 1.813, "one-shot HSE06": 1.39, "HSE06": 1.382}, {"member": "4 layers", "note": "It narrowly fails our marks itself, but is counted as keeping its phase, since it has a thicker film's faces.", "r²SCAN+rVV10": 1.716, "r²SCAN": 1.419, "PBEsol": 1.224, "LDA": 1.564, "one-shot HSE06": 1.206}, {"member": "5 layers", "r²SCAN+rVV10": 1.713, "r²SCAN": 1.413, "PBEsol": 1.218, "LDA": 1.557, "one-shot HSE06": 1.199}, {"member": "6 layers", "r²SCAN+rVV10": 1.725, "r²SCAN": 1.422, "PBEsol": 1.228, "LDA": 1.569, "one-shot HSE06": 1.212}, {"member": "8 layers", "r²SCAN+rVV10": 1.726, "r²SCAN": 1.422, "PBEsol": 1.228, "LDA": 1.569, "one-shot HSE06": 1.211}, {"member": "10 layers", "r²SCAN+rVV10": 1.726, "r²SCAN": 1.422, "PBEsol": 1.227, "LDA": 1.568, "one-shot HSE06": 1.211}], "agreement": {"margin": 0.02, "all methods": {"on_each_member's_sign": {"agree": 6, "disagree": 0}, "on_each_pair's_order": {"agree": 5, "disagree": 0, "too_close_to_tell": 10}}, "r²SCAN against r²SCAN+rVV10": {"on_each_member's_sign": {"agree": 6, "disagree": 0}, "on_each_pair's_order": {"agree": 5, "disagree": 0, "too_close_to_tell": 10}, "mean_difference": -0.299, "mean_absolute_difference_as_percent_of_the_mean_size": 17.1, "mean_absolute_difference_in_changes_between_members_as_percent_of_their_mean_size": 10.4}, "PBEsol against r²SCAN+rVV10": {"on_each_member's_sign": {"agree": 6, "disagree": 0}, "on_each_pair's_order": {"agree": 5, "disagree": 0, "too_close_to_tell": 10}, "mean_difference": -0.488, "mean_absolute_difference_as_percent_of_the_mean_size": 27.9, "mean_absolute_difference_in_changes_between_members_as_percent_of_their_mean_size": 25.3}, "LDA against r²SCAN+rVV10": {"on_each_member's_sign": {"agree": 6, "disagree": 0}, "on_each_pair's_order": {"agree": 5, "disagree": 0, "too_close_to_tell": 10}, "mean_difference": -0.147, "mean_absolute_difference_as_percent_of_the_mean_size": 8.4, "mean_absolute_difference_in_changes_between_members_as_percent_of_their_mean_size": 27.7}, "one-shot HSE06 against r²SCAN+rVV10": {"on_each_member's_sign": {"agree": 6, "disagree": 0}, "on_each_pair's_order": {"agree": 5, "disagree": 0, "too_close_to_tell": 10}, "mean_difference": -0.515, "mean_absolute_difference_as_percent_of_the_mean_size": 29.4, "mean_absolute_difference_in_changes_between_members_as_percent_of_their_mean_size": 8.3}}}, {"quantity": "the film's energy over the compound's usual crystal, in meV per cation", "methods_and_checks": ["Single points, in VASP unless another code is named, on r²SCAN+rVV10 structures that the learned potential PET-MAD searched, at 0 K with static nuclei. One-shot HSE06 is HSE06's energy and levels on r²SCAN+rVV10's orbitals, without self-consistency. r²SCAN+rVV10's bare surface energies, as means over Wulff shapes, against 17 measured on oxides, nearly all by calorimetry on powders: 28% off on average (our mark is 25%), and 7 are too large in size; the changes between them are 79% off (mark 50%), and 37 of 49 go the right way. This missed our marks. The measurements disagree too: monoclinic ZrO2 has 3.45 J/m² by its heat of solution (Radha et al., 2009), and 1.93 by that of adsorbing water (Drazin and Castro, 2015). r²SCAN+rVV10's shifts of the outer atoms, against 18 from diffraction on TiO2, Al2O3, MgO and ZnO: 64% off on average (our mark is 40%), and 12 are too large in size; 16 of 18 have the right sign. This missed our marks. A search with twice the effort, from another seed, found a lower form, by over 0.02 J/m², in 0 of 40 bare films that keep their phase. The largest gain was 0.00 J/m², or 0% of their mean surface energy. The records give the forms so found, but a film with no such start may have missed as much."], "members": [{"member": "2 layers", "note": "It has left its phase, as it was cut.", "r²SCAN+rVV10": 1017.2, "r²SCAN": 839.0, "PBEsol": 730.2, "LDA": 946.5, "one-shot HSE06": 646.6, "HSE06": 643.8}, {"member": "3 layers", "note": "A film that we count as having left this phase is 0.29 J/m² lower in r²SCAN+rVV10. Any faces with which it leaves its phase are passed over, so its faces needn't be those that it has at other thicknesses.", "r²SCAN+rVV10": 1013.1, "r²SCAN": 885.8, "PBEsol": 797.2, "LDA": 955.9, "one-shot HSE06": 778.0, "HSE06": 773.8}, {"member": "4 layers", "note": "It narrowly fails our marks itself, but is counted as keeping its phase, since it has a thicker film's faces.", "r²SCAN+rVV10": 713.5, "r²SCAN": 616.1, "PBEsol": 535.7, "LDA": 650.5, "one-shot HSE06": 546.3}, {"member": "5 layers", "r²SCAN+rVV10": 589.8, "r²SCAN": 512.9, "PBEsol": 446.4, "LDA": 536.7, "one-shot HSE06": 458.0}, {"member": "6 layers", "r²SCAN+rVV10": 510.9, "r²SCAN": 447.9, "PBEsol": 390.9, "LDA": 465.5, "one-shot HSE06": 403.9}, {"member": "8 layers", "r²SCAN+rVV10": 408.3, "r²SCAN": 363.1, "PBEsol": 317.6, "LDA": 371.9, "one-shot HSE06": 331.6}, {"member": "10 layers", "r²SCAN+rVV10": 346.6, "r²SCAN": 312.3, "PBEsol": 273.6, "LDA": 315.7, "one-shot HSE06": 288.2}], "agreement": {"margin": 3.0, "all methods": {"on_each_member's_sign": {"agree": 7, "disagree": 0}, "on_each_pair's_order": {"agree": 20, "disagree": 1}}, "r²SCAN against r²SCAN+rVV10": {"on_each_member's_sign": {"agree": 7, "disagree": 0}, "on_each_pair's_order": {"agree": 20, "disagree": 1}, "mean_difference": -88.9, "mean_absolute_difference_as_percent_of_the_mean_size": 13.5, "mean_absolute_difference_in_changes_between_members_as_percent_of_their_mean_size": 18.4}, "PBEsol against r²SCAN+rVV10": {"on_each_member's_sign": {"agree": 7, "disagree": 0}, "on_each_pair's_order": {"agree": 20, "disagree": 1}, "mean_difference": -158.0, "mean_absolute_difference_as_percent_of_the_mean_size": 24.1, "mean_absolute_difference_in_changes_between_members_as_percent_of_their_mean_size": 27.8}, "LDA against r²SCAN+rVV10": {"on_each_member's_sign": {"agree": 7, "disagree": 0}, "on_each_pair's_order": {"agree": 20, "disagree": 1}, "mean_difference": -51.0, "mean_absolute_difference_as_percent_of_the_mean_size": 7.8, "mean_absolute_difference_in_changes_between_members_as_percent_of_their_mean_size": 5.4}, "one-shot HSE06 against r²SCAN+rVV10": {"on_each_member's_sign": {"agree": 7, "disagree": 0}, "on_each_pair's_order": {"agree": 20, "disagree": 1}, "mean_difference": -164.0, "mean_absolute_difference_as_percent_of_the_mean_size": 24.9, "mean_absolute_difference_in_changes_between_members_as_percent_of_their_mean_size": 38.4}, "HSE06 against r²SCAN+rVV10": {"on_each_member's_sign": {"agree": 2, "disagree": 0}, "on_each_pair's_order": {"agree": 0, "disagree": 1}, "mean_difference": -306.0, "mean_absolute_difference_as_percent_of_the_mean_size": 30.2, "mean_absolute_difference_in_changes_between_members_as_percent_of_their_mean_size": 3270.7}}}, {"quantity": "the film's gap, in eV", "methods_and_checks": ["Single points, in VASP unless another code is named, on r²SCAN+rVV10 structures that the learned potential PET-MAD searched, at 0 K with static nuclei. One-shot HSE06 is HSE06's energy and levels on r²SCAN+rVV10's orbitals, without self-consistency. The crystals' ionisation energies in HSE06, one-shot or self-consistent, against 9 from photoemission on oxides and GaN: 7% off on average (our mark is 10%), and 3 are too large in size; the changes between them are 71% off (mark 50%), and 24 of 27 go the right way. This missed our marks. A search with twice the effort, from another seed, found a lower form, by over 0.02 J/m², in 0 of 40 bare films that keep their phase. The largest gain was 0.00 J/m², or 0% of their mean surface energy. The records give the forms so found, but a film with no such start may have missed as much. One-shot gaps are wider than self-consistent ones by 10% in TiO2, 32% in CeO2, and within 5% of them in our other compounds that had both."], "members": [{"member": "2 layers", "note": "It has left its phase, as it was cut.", "r²SCAN+rVV10": 4.09, "one-shot HSE06": 5.3, "HSE06": 5.33}, {"member": "3 layers", "note": "A film that we count as having left this phase is 0.29 J/m² lower in r²SCAN+rVV10. Any faces with which it leaves its phase are passed over, so its faces needn't be those that it has at other thicknesses.", "r²SCAN+rVV10": 2.63, "one-shot HSE06": 3.85, "HSE06": 3.86}, {"member": "4 layers", "note": "It narrowly fails our marks itself, but is counted as keeping its phase, since it has a thicker film's faces.", "r²SCAN+rVV10": 3.51, "one-shot HSE06": 4.71}, {"member": "5 layers", "r²SCAN+rVV10": 3.35, "one-shot HSE06": 4.52}, {"member": "6 layers", "r²SCAN+rVV10": 3.21, "one-shot HSE06": 4.37}, {"member": "8 layers", "r²SCAN+rVV10": 3.06, "one-shot HSE06": 4.22}, {"member": "10 layers", "r²SCAN+rVV10": 2.98, "one-shot HSE06": 4.14}], "agreement": {"margin": 0.05, "all methods": {"on_each_member's_sign": {"agree": 7, "disagree": 0}, "on_each_pair's_order": {"agree": 21, "disagree": 0}}, "one-shot HSE06 against r²SCAN+rVV10": {"on_each_member's_sign": {"agree": 7, "disagree": 0}, "on_each_pair's_order": {"agree": 21, "disagree": 0}, "mean_difference": 1.18, "mean_absolute_difference_as_percent_of_the_mean_size": 36.3, "mean_absolute_difference_in_changes_between_members_as_percent_of_their_mean_size": 5.6}, "HSE06 against r²SCAN+rVV10": {"on_each_member's_sign": {"agree": 2, "disagree": 0}, "on_each_pair's_order": {"agree": 1, "disagree": 0}, "mean_difference": 1.24, "mean_absolute_difference_as_percent_of_the_mean_size": 36.8, "mean_absolute_difference_in_changes_between_members_as_percent_of_their_mean_size": 0.7}}}, {"quantity": "the crystal's ionisation energy through the film's faces, as their mean, in eV", "methods_and_checks": ["Single points, in VASP unless another code is named, on r²SCAN+rVV10 structures that the learned potential PET-MAD searched, at 0 K with static nuclei. One-shot HSE06 is HSE06's energy and levels on r²SCAN+rVV10's orbitals, without self-consistency. The crystals' ionisation energies in HSE06, one-shot or self-consistent, against 9 from photoemission on oxides and GaN: 7% off on average (our mark is 10%), and 3 are too large in size; the changes between them are 71% off (mark 50%), and 24 of 27 go the right way. This missed our marks. A search with twice the effort, from another seed, found a lower form, by over 0.02 J/m², in 0 of 40 bare films that keep their phase. The largest gain was 0.00 J/m², or 0% of their mean surface energy. The records give the forms so found, but a film with no such start may have missed as much. One-shot gaps are wider than self-consistent ones by 10% in TiO2, 32% in CeO2, and within 5% of them in our other compounds that had both."], "members": [{"member": "2 layers", "note": "It has left its phase, as it was cut."}, {"member": "3 layers", "note": "A film that we count as having left this phase is 0.29 J/m² lower in r²SCAN+rVV10. Any faces with which it leaves its phase are passed over, so its faces needn't be those that it has at other thicknesses.", "r²SCAN+rVV10": 7.93, "one-shot HSE06": 8.76, "HSE06": 8.74}, {"member": "4 layers", "note": "It narrowly fails our marks itself, but is counted as keeping its phase, since it has a thicker film's faces.", "r²SCAN+rVV10": 9.05, "one-shot HSE06": 9.89}, {"member": "5 layers", "r²SCAN+rVV10": 9.06, "one-shot HSE06": 9.9}, {"member": "6 layers", "r²SCAN+rVV10": 9.08, "one-shot HSE06": 9.92}, {"member": "8 layers", "r²SCAN+rVV10": 9.09, "one-shot HSE06": 9.93}, {"member": "10 layers", "r²SCAN+rVV10": 9.09, "one-shot HSE06": 9.93}], "agreement": {"margin": 0.05, "all methods": {"on_each_member's_sign": {"agree": 6, "disagree": 0}, "on_each_pair's_order": {"agree": 5, "disagree": 0, "too_close_to_tell": 10}}, "one-shot HSE06 against r²SCAN+rVV10": {"on_each_member's_sign": {"agree": 6, "disagree": 0}, "on_each_pair's_order": {"agree": 5, "disagree": 0, "too_close_to_tell": 10}, "mean_difference": 0.838, "mean_absolute_difference_as_percent_of_the_mean_size": 9.4, "mean_absolute_difference_in_changes_between_members_as_percent_of_their_mean_size": 0.8}}}, {"quantity": "the mean surface stress, in N/m", "methods_and_checks": ["Single points, in VASP unless another code is named, on r²SCAN+rVV10 structures that the learned potential PET-MAD searched, at 0 K with static nuclei. One-shot HSE06 is HSE06's energy and levels on r²SCAN+rVV10's orbitals, without self-consistency. It hasn't been checked against measurements. A search with twice the effort, from another seed, found a lower form, by over 0.02 J/m², in 0 of 40 bare films that keep their phase. The largest gain was 0.00 J/m², or 0% of their mean surface energy. The records give the forms so found, but a film with no such start may have missed as much."], "members": [{"member": "2 layers", "note": "It has left its phase, as it was cut."}, {"member": "3 layers", "note": "A film that we count as having left this phase is 0.29 J/m² lower in r²SCAN+rVV10. Any faces with which it leaves its phase are passed over, so its faces needn't be those that it has at other thicknesses.", "r²SCAN+rVV10": -1.51}, {"member": "4 layers", "note": "It narrowly fails our marks itself, but is counted as keeping its phase, since it has a thicker film's faces.", "r²SCAN+rVV10": -3.51}, {"member": "5 layers", "r²SCAN+rVV10": -3.31}, {"member": "6 layers", "r²SCAN+rVV10": -3.23}, {"member": "8 layers", "r²SCAN+rVV10": -3.3}, {"member": "10 layers", "r²SCAN+rVV10": -3.1}]}]}